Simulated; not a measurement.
{"formula": "Rb3K2NpS6", "space_group": "C2/m", "property": "orbital make-up of the electronic states", "method": {"name": "r²SCAN+rVV10, with Löwdin's projections of the states", "program": "our DFT code", "known_error": "In our tests on 61 crystals, our DFT code and VASP agreed within 0.05 eV on a centre and 1 point on a share nine times in ten, but another choice of orbitals often changes a share by 10 to 60% of itself, and typically moves a centre by 0.1 eV, or by 0.3 for an early metal's d and 0.7 for a metal's p."}, "notes": ["Our DFT code projects the states on free atoms' orbitals, made orthogonal by Löwdin's method, and our own script averages over energy, so counts and shares are approximate.", "A shell's centre is the mean energy of the middle 80% of its filled states, over all its element's atoms, and its marks are the means around their 10% and 90% points. Its count includes its share of the bonds, so a formally empty shell has one too.", "Energies are from the valence-band top, and states are counted down to −12 eV, or −17 for Rb 4p, K 3p, Np 6d and S 3p. A shell may have gaps between its marks, so its centre is a mean and needn't be a level. Weight in a distant band can pull a mark far out, and the centre too.", "In reality the 5f states of Np are much changed by spin–orbit coupling and by correlation, which are left out, so their figures are only a rough guide.", "The shares of the highest filled and the lowest empty state are means over any states that are degenerate with them. Those within 0.3 eV can differ, since a flatter band nearby can outweigh that state.", "The rest of the states lies in shells that aren't named, such as most elements' outer s, or in no orbital, as between the atoms. Most metals' empty p shells aren't projected on, so their neighbours' counts and shares take in part of that weight.", "The d shell of Np is wide enough to take in part of the neighbours' states, so its weight in the filled states can be too high.", "These states are calculated without spin–orbit coupling, which would split Rb 4p.", "The remaining notes are on the crystal's structure and ground state.", "With spin–orbit coupling a gap in r²SCAN+rVV10 is usually too narrow, so it needn't be nearer the real one than the gap without."], "caution": "The crystal's structure or ground state is in some doubt; see the notes after the results.", "values": {"filled_shells": {"Rb 4p": {"electrons_per_atom": 6.0, "centre_eV": -10.3, "lower_mark_eV": -10.9, "upper_mark_eV": -9.9}, "K 3p": {"electrons_per_atom": 6.0, "centre_eV": -12.61, "lower_mark_eV": -12.7, "upper_mark_eV": -12.2}, "Np 6d": {"electrons_per_atom": 3.0, "centre_eV": null, "lower_mark_eV": null, "upper_mark_eV": -2.0}, "Np 5f": {"electrons_per_atom": 3.9, "centre_eV": -1.12, "lower_mark_eV": -1.4, "upper_mark_eV": -0.9}, "S 3p": {"electrons_per_atom": 4.7, "centre_eV": -1.3, "lower_mark_eV": -2.3, "upper_mark_eV": -0.1}}, "shares_within_0.3_eV_of_the_valence_band_top_percent": {"S 3p": 97, "the rest": 3}, "shares_within_0.3_eV_of_the_conduction_band_bottom_percent": {"Np 5f": 100}, "shares_of_the_highest_filled_state_percent": {"S 3p": 98, "the rest": 2}, "shares_of_the_lowest_empty_state_percent": {"Np 5f": 100}}, "structure": {"cell": {"a": 7.644, "b": 13.033, "c": 7.682, "beta": 109.12}, "sites": [["Rb", "2a", 0, 0, 0], ["Rb", "4g", 0, 0.3192, 0], ["K", "4h", 0, 0.164, 0.5], ["Np", "2d", 0, 0.5, 0.5], ["S", "4i", 0.3025, 0, 0.7039], ["S", "8j", 0.2022, 0.3632, 0.6982]], "relaxed_in": "r²SCAN+rVV10", "starting_structure": "a calculated one from the Alexandria database"}, "ground_state": {"method": "r²SCAN+rVV10", "program": "our DFT code", "energy_above_hull_meV_per_atom": 123, "magnetic_order": "none"}, "notes_on_the_results": {"notes": ["Part of Np 6d lies far down, among the s bands, which pull its lower mark down to −11.4 eV, and can pull its centre too, which comes out at −4.10 eV, so neither is given as a value.", "The highest energy at which Rb 4p holds most of the states is −9.59 eV, and the next band begins 7.00 eV above that. The highest energy at which K 3p holds most of the states is −12.44 eV, and the next band begins 0.45 eV above that.", "The remaining notes are on the crystal's structure and ground state.", "At its size, the gap in r²SCAN+rVV10 is typically 20 to 40% too narrow, by our tests, and can be under half the real one."]}, "run_times": {"this_property": ["Our DFT code, r²SCAN+rVV10 single point with density of states (12 atoms, 100 k-points, 648-point k-mesh for the density of states): 2.0 min on 16 vCPUs (Intel Xeon)."]}}